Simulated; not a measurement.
{"formula": "RbHfSe2F", "space_group": "P2_1/m", "property": "relaxed structure and formation energy", "method": {"name": "r²SCAN+rVV10", "program": "dft"}, "notes": ["A learned potential took the relaxation's first steps, and DFT finished it. No distortion of lower symmetry was looked for, except any that an order of spins or orbitals brings, so the crystal may be unstable against one.", "The values with spin–orbit coupling rest on a further run, with no atom moved. All the others leave it out.", "The hull is built from a list of measured and predicted phases of these elements, in the same method. Most of those were relaxed by a learned potential and then loosely by DFT, which in a few left the potential's cell as it was.", "In our tests the cohesive energies of 22 transition metals missed by 0.4 eV per atom on average, and a compound carries its elements' errors in proportion.", "A label such as Se1 counts that element's sites, in the structure's order.", "The formation energy is relative to bcc Rb, hcp Hf, trigonal Se and F₂ molecules.", "Our list of phases has no other structure of this formula, so none was compared.", "The gap in r²SCAN+rVV10 is typically 20 to 30% too narrow, by our tests."], "structure": {"cell": {"a": 7.849, "b": 3.86, "c": 9.106, "beta": 108.24}, "sites": [["Rb", "2e", 0.1877, 0.25, 0.3012], ["Hf", "2e", 0.3304, 0.25, 0.8232], ["Se", "2e", 0.6494, 0.25, 0.3655], ["Se", "2e", 0.6909, 0.25, 0.9706], ["F", "2e", 0.066, 0.25, 0.7553]], "relaxed_in": "r²SCAN+rVV10", "before_relaxation": {"source": "a guess, made by putting other elements into a known structure and scaling its cell", "space_group": "P2_1/m", "cell": {"a": 7.898, "b": 3.921, "c": 9.203, "beta": 108}, "sites": [["Rb", "2e", 0.1862, 0.25, 0.3015], ["Hf", "2e", 0.3274, 0.25, 0.8214], ["Se", "2e", 0.6464, 0.25, 0.369], ["Se", "2e", 0.692, 0.25, 0.9677], ["F", "2e", 0.053, 0.25, 0.7519]]}}, "values": {"formation_energy_eV_per_atom": -2.25, "energy_above_hull_meV_per_atom": 0, "cohesive_energy_eV_per_atom": 5.01, "band_gap_eV": 1.7, "gap_is_direct": true, "least_direct_gap_eV": 1.7, "density_g_per_cm3": 5.59, "volume_Å3_per_atom": 26.2, "magnetic_order": "none", "formation_energy_with_spin_orbit_eV_per_atom": -2.248, "band_gap_with_spin_orbit_eV": 1.62, "least_direct_gap_with_spin_orbit_eV": 1.62, "dimensions_of_bonding": 3, "is_polar": false, "nearest_neighbours_Å": {"Hf–F": 1.97, "Hf–Se": 2.62, "Rb–F": 2.7}, "neighbours": {"Rb": "2 F at 2.70 Å (91° apart) and 5 Se (2 at 3.48, 1 at 3.49 and 2 at 3.50 Å) [1 more Se at 4.11 Å]", "Hf": "1 F at 1.97 Å and 5 Se (2 at 2.62 and 3 at 2.73 Å) [HfFSe₅ octahedron, angles 86 to 95°]", "Se1": "2 Hf at 2.62 Å (95° apart) and 3 Rb (2 at 3.48 and 1 at 3.49 Å)", "Se2": "3 Hf at 2.73 Å and 2 Rb at 3.50 Å", "F": "1 Hf at 1.97 Å and 2 Rb at 2.70 Å"}, "shortest_distances_of_other_pairs_Å": {"Rb–Rb": 3.86, "Hf–Hf": 3.86}, "lowest_mixture_of_other_formulas": [{"formula": "Rb2HfSe3", "space_group": "Pnma", "share_of_atoms": 0.48, "formation_energy_eV_per_atom": -1.569, "structure_is_from": "Alexandria"}, {"formula": "RbHfF5", "space_group": "Cmce", "share_of_atoms": 0.28, "formation_energy_eV_per_atom": -3.9, "structure_is_from": "the Materials Project"}, {"formula": "HfSe2", "space_group": "P-3m1", "share_of_atoms": 0.24, "formation_energy_eV_per_atom": -1.545, "structure_is_from": "the Materials Project"}], "energy_above_that_mixture_meV_per_atom": -34}, "notes_on_the_results": {"notes": ["Through its 5 Se and 1 F, Hf shares edges with 4 Hf. That count leaves out Rb.", "No moments survive from a start with parallel spins.", "The band gap is direct, at Γ."], "on_the_method": {"known_error": "On compounds with a large volume per atom in our tests, it missed measured formation enthalpies by 0.06 eV per atom and volumes by 1.7% on average. Its competing phases and elements may have used any of our builds. Put on one zero, their energies agreed within 0.13 meV per atom in nine of ten, but about one magnetic run in fifty ended in another state."}}, "run_times": {"relaxation_and_ground_state": ["The learned potential PET-MAD, first guess at the structure, which DFT may not use (10 atoms): 9 s on 4 vCPUs (Intel Xeon).", "r²SCAN+rVV10 single point, 3 runs (10 atoms): from 8 s (30 k-points) to 31 s (36 k-points, spin-polarised) on 4 vCPUs (Intel Xeon), summing to 65 s.", "r²SCAN+rVV10 relaxation (10 atoms, 36 k-points, 7 steps): 19 s on 16 vCPUs (Intel Xeon).", "r²SCAN+rVV10 single point with band energies (10 atoms, 36 k-points, bands at 83 k-points): 11 s on 16 vCPUs (Intel Xeon).", "r²SCAN+rVV10 single point with band energies (10 atoms, 36 k-points, bands at 5 k-points): 10 s on 4 vCPUs (Intel Xeon).", "r²SCAN+rVV10+SOC single point with band energies (10 atoms, 30 k-points, bands at 12 k-points): 17 s on 16 vCPUs (Intel Xeon).", "Together these used 18 vCPU-minutes."]}}